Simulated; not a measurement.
{"formula": "La2Ru12P7", "space_group": "P-6", "property": "electric field gradients and quadrupole couplings", "method": {"name": "r²SCAN", "program": "dft", "known_error": "In our tests on 74 crystals, 83 quadrupole couplings of various elements lay typically 10% from the measured ones, and within 25% four times in five, though small ones can be far off."}, "notes": ["The gradients are for atoms at rest. Vzz is the tensor's principal value of largest size. A coupling is the size of eQVzz/h, for the isotope's tabulated quadrupole moment Q (Stone, IAEA, INDC(NDS)-0833, 2021). A site's number counts its element's sites in the structure's order."], "caution": "Some of these results are doubtful; see the notes after them.", "structure": {"cell": {"a": 9.458, "c": 3.961}, "sites": [["La", "1a", 0, 0, 0], ["La", "1d", "1/3", "2/3", 0.5], ["Ru", "3j", 0.0882, 0.398, 0], ["Ru", "3j", 0.3979, 0.2236, 0], ["Ru", "3k", 0.0565, 0.7725, 0.5], ["Ru", "3k", 0.5482, 0.1278, 0.5], ["P", "1e", "2/3", "1/3", 0], ["P", "3j", 0.0858, 0.646, 0], ["P", "3k", 0.2746, 0.0477, 0.5]], "relaxed_in": "r²SCAN", "starting_structure": "a calculated one from the Alexandria database"}, "values": {"sites": {"La1": {"Vzz_1e21_V_per_m2": 2.55, "asymmetry": 0.0, "Vzz_axis": "along c", "isotope": "139La", "quadrupole_coupling_size_MHz": 12.7, "highest_NQR_line_MHz": 2.73}, "La2": {"Vzz_1e21_V_per_m2": -3.23, "asymmetry": 0.0, "Vzz_axis": "along c", "isotope": "139La", "quadrupole_coupling_size_MHz": 16.1, "highest_NQR_line_MHz": 3.45}, "Ru1": {"Vzz_1e21_V_per_m2": -3.93, "asymmetry": 0.16, "isotope": "101Ru", "quadrupole_coupling_size_MHz": 43.7, "highest_NQR_line_MHz": 13.0}, "Ru2": {"Vzz_1e21_V_per_m2": -3.34, "asymmetry": 0.64, "isotope": "101Ru", "quadrupole_coupling_size_MHz": 37.1, "highest_NQR_line_MHz": 10.4}, "Ru3": {"Vzz_1e21_V_per_m2": 3.7, "asymmetry": 0.61, "isotope": "101Ru", "quadrupole_coupling_size_MHz": 41.1, "highest_NQR_line_MHz": 11.6}, "Ru4": {"Vzz_1e21_V_per_m2": 8.76, "asymmetry": 0.98, "isotope": "101Ru", "quadrupole_coupling_size_MHz": 97.5, "highest_NQR_line_MHz": 25.9}, "P1": {"Vzz_1e21_V_per_m2": 5.45, "asymmetry": 0.0}, "P2": {"Vzz_1e21_V_per_m2": 3.09, "asymmetry": 0.6}, "P3": {"Vzz_1e21_V_per_m2": -2.21, "asymmetry": 0.04}}}, "ground_state": {"method": "r²SCAN", "program": "dft", "energy_above_hull_meV_per_atom": 0, "magnetic_order": "none"}, "notes_on_the_results": {"notes": ["At Ru1, Ru2, Ru3, Ru4, P1, P2 and P3, a coarser mesh of k-points may change the gradient by up to a quarter, or by 0.04 × 10²¹ V/m² where it is small.", "Where the asymmetry is near 1, Vzz's sign and axis say little."]}, "run_times": {"this_property": ["r²SCAN single point with electric field gradients, 2 runs (21 atoms): 14 s (351 k-points) and 26 s (784 k-points) on 16 vCPUs (AMD EPYC)."]}}